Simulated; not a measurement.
{"formula": "Y2Ir4CuSi3", "space_group": "P-4m2", "property": "Mössbauer parameters", "of": {"nucleus": "193Ir"}, "method": {"name": "r²SCAN", "program": "dft", "known_error": "These runs use's own PAW data, which differ from the ground state's."}, "notes": ["Spin–orbit coupling is left out, which can move the gradients at and beside Ir. In our tests it moved some heavy elements' by next to nothing, and Bi's in Bi₂Se₃ by over half."], "values": {"sites": {"Ir1": {"isomer_shift_mm_per_s": 0.08, "quadrupole_splitting_mm_per_s": 1.98, "Vzz_1e21_V_per_m2": 12.9, "asymmetry": 0, "Vzz_axis": "along c"}, "Ir2": {"isomer_shift_mm_per_s": 0.05, "quadrupole_splitting_mm_per_s": 2.39, "Vzz_1e21_V_per_m2": 15.5, "asymmetry": 0, "Vzz_axis": "along c"}, "Ir3": {"isomer_shift_mm_per_s": 1.4, "quadrupole_splitting_mm_per_s": 2.29, "Vzz_1e21_V_per_m2": 14.3, "asymmetry": 0.47, "Vzz_axis": "at right angles to c"}}, "mean_isomer_shift_mm_per_s": 0.73}, "structure": {"cell": {"a": 4.089, "c": 9.907}, "sites": [["Y", "2g", 0, 0.5, 0.2548], ["Ir", "1a", 0, 0, 0], ["Ir", "1b", 0.5, 0.5, 0], ["Ir", "2g", 0, 0.5, 0.6352], ["Cu", "1c", 0.5, 0.5, 0.5], ["Si", "1d", 0, 0, 0.5], ["Si", "2g", 0, 0.5, 0.8712]], "relaxed_in": "r²SCAN", "starting_structure": "a calculated one from the Alexandria database"}, "ground_state": {"method": "r²SCAN", "program": "dft", "energy_above_hull_meV_per_atom": 38, "magnetic_order": "none"}, "notes_on_the_results": {"notes": ["The parameters are for atoms at rest. Velocities are for the γ ray of 73 keV. The splitting has the sign of eQVzz, for the ground level's tabulated quadrupole moment Q of +751 mb (Stone, IAEA, INDC(NDS)-0833, 2021). A site's number counts its element's sites in the structure's order.", "By Löwdin's projections in the DFT code, Ir1's d orbitals hold 8.11 electrons, and dxy + dx²−y² − (dxz + dyz)/2 − dz² is −0.19, with z along the axis of Vzz; Ir2's d orbitals hold 8.12 electrons, and dxy + dx²−y² − (dxz + dyz)/2 − dz² is −0.21, with z along the axis of Vzz; Ir3's d orbitals hold 8.24 electrons, and dxy + dx²−y² − (dxz + dyz)/2 − dz² is −0.14, with z along the axis of Vzz. These counts move charge from anions to cations, so they compare only between sites with like neighbours, and to about 0.03 electron. A positive imbalance makes Vzz more positive, but uneven p orbitals, which aren't counted, often outweigh it.", "The isomer shift is against Ir metal, from the density at the nucleus by a straight line that is fitted to the measured shifts of 7 sites. So few sites make the known error itself unsure, and five of them are complex ions, which we calculated in salts of our own choice."]}, "run_times": {"this_property": ["r²SCAN single point with electric field gradients (10 atoms, 2,352 k-points): 2.2 min on 4 vCPUs (Intel Xeon).", "r²SCAN single point with electric field gradients on a coarser k-mesh as a check (10 atoms, 1,152 k-points): 2.5 min on 4 vCPUs (Intel Xeon).", "r²SCAN single point (10 atoms, 576 k-points): 47 s on 4 vCPUs (AMD EPYC).", "Together these used 22 vCPU-minutes."]}}